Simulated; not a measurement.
{"formula": "Sc2MgRuC", "space_group": "P4/mmm", "property": "relaxed structure and formation energy", "method": {"name": "r²SCAN", "program": "dft", "known_error": "On alloys and other crystals with few anions or none in our tests, it missed measured formation enthalpies by 0.05 eV per atom and volumes by 1.5% on average. Its competing phases and elements may have used any of our builds. Put on one zero, their energies agreed within 0.13 meV per atom in nine of ten, but about one magnetic run in fifty ended in another state."}, "notes": ["A learned potential took the relaxation's first steps, and DFT finished it. No distortion of lower symmetry was looked for, except any that an order of spins or orbitals brings, so the crystal may be unstable against one.", "The hull is built from a list of measured and predicted phases of these elements, in the same method. Most of those were relaxed by a learned potential and then loosely by DFT, which in a few left the potential's cell as it was.", "In our tests the cohesive energies of 22 transition metals missed by 0.4 eV per atom on average, and a compound carries its elements' errors in proportion.", "The states at the Fermi level are averaged over about 0.1 eV.", "Our list of phases has no other structure of this formula, so none was compared."], "structure": {"cell": {"a": 4.621, "c": 3.913}, "sites": [["Sc", "2e", 0, 0.5, 0.5], ["Mg", "1a", 0, 0, 0], ["Ru", "1c", 0.5, 0.5, 0], ["C", "1d", 0.5, 0.5, 0.5]], "relaxed_in": "r²SCAN", "before_relaxation": {"source": "a calculated one from the Alexandria database", "space_group": "P4/mmm", "cell": {"a": 4.63, "c": 3.94}, "sites": [["Sc", "2e", 0, 0.5, 0.5], ["Mg", "1a", 0, 0, 0], ["Ru", "1c", 0.5, 0.5, 0], ["C", "1d", 0.5, 0.5, 0.5]]}}, "values": {"formation_energy_eV_per_atom": -0.44, "energy_above_hull_meV_per_atom": 37, "cohesive_energy_eV_per_atom": 5.17, "band_gap_eV": 0.0, "states_at_fermi_level_per_eV_per_atom": 0.33, "unenhanced_sommerfeld_coefficient_mJ_per_K2_per_mol_of_atoms": 0.77, "density_g_per_cm3": 4.52, "volume_Å3_per_atom": 16.71, "magnetic_order": "none", "dimensions_of_bonding": 3, "is_polar": false, "nearest_neighbours_Å": {"Ru–C": 1.96, "Sc–C": 2.31, "Sc–Mg": 3.03}, "neighbours": {"Sc": "2 C at 2.31 Å (180° apart), 4 Mg at 3.03 Å, 4 Ru at 3.03 Å and 4 Sc at 3.27 Å", "Mg": "8 Sc at 3.03 Å and 4 Ru at 3.27 Å [cuboctahedron]", "Ru": "2 C at 1.96 Å (180° apart), 8 Sc at 3.03 Å and 4 Mg at 3.27 Å", "C": "2 Ru at 1.96 Å (180° apart) and 4 Sc at 2.31 Å [CRu₂Sc₄ octahedron]"}, "shortest_distances_of_other_pairs_Å": {"Mg–Mg": 3.91, "Ru–Ru": 3.91}, "lowest_mixture_of_other_formulas": [{"formula": "Sc4MgRu3", "space_group": "P4/mmm", "share_of_atoms": 0.436, "formation_energy_eV_per_atom": -0.512, "structure_is_by_analogy": true}, {"formula": "Sc3RuC4", "space_group": "C2/m", "share_of_atoms": 0.291, "formation_energy_eV_per_atom": -0.589, "structure_is_from": "the Materials Project"}, {"formula": "Mg", "share_of_atoms": 0.145}, {"formula": "Sc4C3", "space_group": "I-43d", "share_of_atoms": 0.127, "formation_energy_eV_per_atom": -0.641, "structure_is_from": "the Materials Project"}], "energy_above_that_mixture_meV_per_atom": 37}, "notes_on_the_results": {"notes": ["The formation energy is relative to hcp Sc (ferromagnetic in r²SCAN, unlike the real metal; the moments lower that metal by about 40 meV per Sc atom), hcp Mg, hcp Ru and graphite.", "No lower state came from starting with parallel spins."]}, "run_times": {"relaxation_and_ground_state": ["The learned potential PET-MAD, first guess at the structure, which DFT may not use (5 atoms): 9 s on 4 vCPUs (AMD EPYC).", "r²SCAN single point, 5 runs (5 atoms): from 6 s (384 k-points, light settings) to 11 s (1,024 k-points) on 4 vCPUs (AMD EPYC), summing to 43 s.", "r²SCAN relaxation (5 atoms, 432 k-points, 5 steps): 13 s on 4 vCPUs (AMD EPYC).", "r²SCAN single point with band energies (5 atoms, 500 k-points, bands at 249 k-points): 13 s on 4 vCPUs (AMD EPYC).", "Together these used 5.2 vCPU-minutes."]}}